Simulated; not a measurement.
{"subject": "Segregation of Cl to the coincidence interface of Cu(111) with N-terminated WC-type TaN(0001)", "series": ["Guests at the coincidence interface of Cu(111) with N-terminated WC-type TaN(0001), in which the guest changes", "Cl at the interfaces of Cu (fcc), in which the other material or the faces that meet changes"], "method": "Plane-wave PAW r²SCAN, at a cutoff of 510 eV, with no spin–orbit coupling, zero-point energy or entropy. The periodic cell has 147 sites and one guest for every 0.66 nm² of the interface, 8.8 Å from its images. Its size is fixed, and its second interface, whose atoms are held, is 14.0 Å away across the Cu. The learned potential PET-MAD proposed forms at the interface from 50 starts. r²SCAN relaxed 5 of those forms, mostly the likeliest to be lowest. The perfect crystal, in a cell of 108 sites, was searched likewise. The starts had the guest both on sites and in holes, and an atom that it replaces goes to the perfect crystal. A guest beside a vacancy wasn't tried, and a large one may lie lower there. Nor was it tried on the sites of the TaN or inside that, where it may lie lower. Relaxations ran to 0.015 eV/Å, looser than the program's default, on 6 k-points with a Gaussian smearing of 0.25 eV. Each energy is a single point on 35 k-points, at a smearing of 0.15 eV, with a search for lower electronic states, extrapolated to no smearing. In those the program solves a few k-points and interpolates to the rest, which isn't its default, and the search's trials take a coarser mesh. The other cells' meshes are about as dense. The other methods are such single points on r²SCAN's lowest structures, scaled to their own volume of Cu: PBEsol (480 eV, lengths × 0.9964) and RPBE (480 eV, lengths × 1.0269). Neighbours are an element's atoms up to 1.25 times as far as its nearest. A segregation energy is a form's energy less that of the guest's lowest form in the perfect crystal, so a negative one means that the interface binds it. Whether the guest would dissolve or precipitate isn't tested.", "known_errors": "In our tests on 6 cases at interfaces, twice the area moved the lowest segregation energy by 0.04 eV on average (8% of the mean size, and at most 0.11 eV), and the change in the work of separation by 0.07 eV on average (8% of the mean size, and at most 0.18 eV). Harder searches on other potentials found a form over 0.05 eV lower, in the bulk or at the interface, in none of 20 random cases, and on the faces in 4 of 20. None of those tests had a compound wire or SiO2. ", "lab_check": "Too few measurements could be compared to pass or fail our segregation energies at interfaces. Against the only one, a loosely measured enthalpy at Al's interface with Al₂O₃, r²SCAN bound the guest too weakly, by 57% of the measured size.", "clean_interface": {"method": "r²SCAN", "surface_cells_of_wire_and_partner": [4, 3], "angle_between_their_shortest_lattice_vectors_deg": 30.0, "wire_strain_percent": 0, "partner_principal_strains_percent": [-0.6, -0.6], "wire_thickness_A": 14.0, "partner_thickness_A": 9.9, "wire_atoms_in_a_full_layer": 12, "wire_atoms_added_at_the_interface": 0, "wires_outer_layers": [{"atoms": 12, "spacing_from_the_partners_first_layer_A": 1.65}], "pairs_across_the_interface": {"Cu-N": {"shortest_A": 1.88, "within_2.44_A": {"pairs_per_nm2": 31.6, "mean_A": 2.1}}, "Cu-Ta": {"shortest_A": 2.92, "within_3.62_A": {"pairs_per_nm2": 40.6, "mean_A": 3.34}}}, "work_of_parting_one_layer_within_the_wire_J_m2": 3.32, "found_by": "learned potentials' searches over translations and the number of the wire's atoms, with the lowest forms relaxed in r²SCAN. The orientation and termination were chosen, and the interface was kept sharp."}, "in_the_perfect_crystal": [{"form": "in place of Cu", "r²SCAN": {"site_without_the_guest": {"neighbours": "12 Cu at a mean 2.53 Å", "Voronoi_volume_A3": 11.4}, "guest_to_neighbours_A": {"Cu": [2.61, 2.61, 2.61, 2.61, 2.61, 2.61, 2.61, 2.61, 2.61, 2.62, 2.62, 2.62]}, "guest_Voronoi_volume_A3": 12.6, "largest_move_of_the_host_A": 0.09, "guest_Bader_charge_e": -0.61}}], "at_the_interface": [{"form": "in place of Cu, 1.4 Å from the plane", "such_places_per_nm2": 13.55, "r²SCAN": {"site_without_the_guest": {"neighbours": "2 N at a mean 2.13 Å, 9 Cu at a mean 2.54 Å and 3 Ta at a mean 3.39 Å", "Voronoi_volume_A3": 10.9}, "guest_off_that_site_A": 0.67, "guest_to_neighbours_A": {"Cu": [2.25, 2.29, 2.36, 2.44, 2.55, 2.56, 2.72, 2.76, 2.77], "N": [2.71, 2.72, 3.24]}, "guest_Voronoi_volume_A3": 12.1, "largest_move_of_the_host_A": 0.29, "guest_Bader_charge_e": -0.57, "segregation_energy_eV": -0.24}}, {"form": "in place of Cu, 1.0 Å from the plane (the tightest site)", "such_places_per_nm2": 4.52, "r²SCAN": {"site_without_the_guest": {"neighbours": "1 N at a mean 1.88 Å and 9 Cu at a mean 2.50 Å", "Voronoi_volume_A3": 10.5}, "guest_off_that_site_A": 0.34, "guest_to_neighbours_A": {"Cu": [2.31, 2.31, 2.31, 2.6, 2.6, 2.6, 2.71, 2.71, 2.71], "N": [2.36]}, "guest_Voronoi_volume_A3": 11.8, "largest_move_of_the_host_A": 0.15, "guest_Bader_charge_e": -0.56, "segregation_energy_eV": -0.09}}, {"form": "in place of Cu, 2.9 Å from the plane", "such_places_per_nm2": 13.55, "r²SCAN": {"site_without_the_guest": {"neighbours": "12 Cu at a mean 2.53 Å", "Voronoi_volume_A3": 11.4}, "guest_to_neighbours_A": {"Cu": [2.44, 2.55, 2.56, 2.57, 2.6, 2.6, 2.61, 2.61, 2.64, 2.64, 2.72, 2.77]}, "guest_Voronoi_volume_A3": 12.5, "largest_move_of_the_host_A": 0.15, "guest_Bader_charge_e": -0.6, "segregation_energy_eV": 0.15}}, {"form": "in place of Cu, 2.8 Å from the plane (the roomiest site)", "such_places_per_nm2": 4.52, "r²SCAN": {"site_without_the_guest": {"neighbours": "12 Cu at a mean 2.54 Å", "Voronoi_volume_A3": 11.5}, "guest_off_that_site_A": 0.33, "guest_to_neighbours_A": {"Cu": [2.42, 2.44, 2.45, 2.57, 2.59, 2.6, 2.62, 2.63, 2.64, 2.86, 2.87, 2.89]}, "guest_Voronoi_volume_A3": 12.7, "largest_move_of_the_host_A": 0.15, "guest_Bader_charge_e": -0.6, "segregation_energy_eV": 0.25}}], "lowest_form": {"segregation_energy_eV": {"r²SCAN": -0.24, "PBEsol": -0.21, "RPBE": -0.42}, "agreement": "The methods agree on the sign. In r²SCAN, PBEsol and RPBE the interface binds the guest. They span 0.21 eV, or 50% of the largest."}, "cohesion": {"method": "The cell is parted between its two materials by 13 Å of vacuum, with a dipole correction, and relaxed. The change in the work of separation is the guest's energy on the faces less that in its lowest form at the interface (Rice and Wang's measure), so a positive one strengthens it and a negative one embrittles it. This is ideal brittle parting, with no plasticity, and it matters only as far as the guest gathers there. r²SCAN relaxed 5 forms on the faces, all but one from the potential. The two materials stay joined at the cell's second interface.", "lab_check": "This sort missed its lab check, of the sign of a guest's effect on adhesion. With the guest in the lowest form that counted on either face, r²SCAN (in some cases r²SCAN+rVV10) had the right sign in 12 of 13 cases where it lowers a measured adhesion, and in 6 of 11 where it raises one (3 of 11 before we found values on oxides' faces unsound, and stopped counting them). With the guest kept on the wire's face those were 9 of 13 and 9 of 11. Most of the measurements are loose, and a bare face can be far more reactive than a real one.", "doubts": ["Some of these results are doubtful; see the notes after them."], "with_the_guest_on_the_face_of_the_wire": {"form": "added, 1.9 Å beyond the outermost plane of the face of Cu", "r²SCAN": {"guest_to_neighbours_A": {"Cu": [2.36, 2.37, 2.37]}, "largest_move_of_the_host_A": 0.08, "guest_Bader_charge_e": -0.55, "change_in_work_function_eV": 0.1, "segregation_energy_eV": -3.81}, "change_in_work_of_separation_eV_per_guest": {"r²SCAN": -3.57, "PBEsol": -3.37, "RPBE": -2.99}, "at_this_coverage": {"r²SCAN": {"J_m2": -0.86, "percent_of_the_clean_work": -36.2}}, "agreement": "The methods agree on the sign. In r²SCAN, PBEsol and RPBE it lowers the work of this parting, which isn't the easiest. They span 0.58 eV, or 16% of the largest."}, "with_the_guest_on_the_face_of_the_other_material": {"form": "added, on an atom of Ta that has come out through the N layer of the face of TaN", "r²SCAN": {"guest_to_neighbours_A": {"Ta": [2.28]}, "largest_move_of_the_host_A": 0.08, "guest_Bader_charge_e": -0.57, "change_in_work_function_eV": 1.78, "segregation_energy_eV": -5.39}, "change_in_work_of_separation_eV_per_guest": {"r²SCAN": -5.15, "PBEsol": -4.79, "RPBE": -4.79}, "at_this_coverage": {"r²SCAN": {"J_m2": -1.24, "percent_of_the_clean_work": -52.2}}, "agreement": "The methods agree on the sign. In r²SCAN, PBEsol and RPBE it lowers the work of separation of the interface. They span 0.36 eV, or 7% of the largest."}, "notes_on_the_results": {"doubts": ["Relaxed again without the guest, the host of the form on the TaN ends in another form, 0.75 eV below the clean parted cell in r²SCAN. The guest's energies there count from that host. If it takes that form only once the guest has gone, they're too high by as much.", "In r²SCAN, on the faces, the cell without the guest is magnetic, which may be an artefact.", "So its faces are metastable, and the value of a guest that disturbs them is unsure by up to about 1.1 eV."]}}, "structure": {"about": "The lowest form at the interface, relaxed in r²SCAN, in Å, from the guest outwards. The interface is normal to z.", "cell": [[7.585, 4.379, 0.0], [-7.585, 4.379, 0.0], [0.0, 0.0, 23.935]], "atoms": "Cl 0.00 0.00 0.00; Cu -1.27 0.67 -1.73; Cu 1.48 0.66 -1.61; Cu 0.09 -1.69 -1.65; Cu -1.21 2.08 0.39; Cu -2.47 -0.13 0.64; Cu 1.37 2.07 0.63; N -1.20 -0.96 2.23; N 1.45 0.56 2.24; Cu 1.34 -2.34 0.39; Cu -1.26 -2.37 0.67; Cu 2.69 -0.07 0.65; N -1.14 2.01 2.27; Cu 0.11 2.84 -1.56; Cu -2.43 -1.58 -1.54; Cu 2.64 -1.57 -1.54; N 1.37 -2.35 2.27; Ta 0.53 -0.90 3.41; Cu 0.12 1.34 -3.65; Cu -1.16 -0.87 -3.65; Cu 1.37 -0.86 -3.63; Ta -1.98 0.54 3.42; Ta 0.55 1.99 3.42; Cu -3.71 0.61 -1.47; Cu -2.46 2.82 -1.55; Cu 2.63 2.81 -1.53; Cu 3.92 0.59 -1.52; Cu 0.12 4.27 0.60; N -3.68 0.56 2.18; N 1.38 3.48 2.17; Cu -3.77 2.05 0.60; Cu 3.89 2.05 0.41; N 3.92 -0.91 2.19; Cu -2.46 1.35 -3.65; Ta -1.98 -2.39 3.46; Ta 3.08 0.53 3.46; Cu 2.66 1.34 -3.62; Cu 0.10 -3.09 -3.62; N 3.91 2.00 2.30; Cu -4.94 -0.18 0.60; N -1.14 -0.92 4.93; N 1.39 0.54 4.93; Cu -1.16 3.51 -3.59; Ta 0.54 -3.84 3.43; Ta 3.07 -2.38 3.43; Cu -3.67 -0.84 -3.58; Cu 1.39 3.51 -3.61; Cu 5.18 -0.20 0.61; Cu 3.89 -0.85 -3.61; N -1.14 2.00 4.93; N 1.39 -2.38 4.92; Cu 0.11 -0.14 -5.68; Ta -4.52 -0.91 3.43; Cu -1.16 2.05 -5.69; N -3.67 0.54 4.92; N 1.39 3.46 4.92; Cu -2.42 -0.14 -5.68; Cu 1.39 2.05 -5.68; Cu -1.15 -2.34 -5.67; Cu 2.64 -0.14 -5.67; Cu -4.96 1.33 -3.59; Cu 1.37 -2.34 -5.67; N 3.92 -0.92 4.93; Cu -6.20 0.58 -1.53; Ta 0.54 -0.92 6.34; Cu 5.18 1.32 -3.58; Cu 6.41 0.60 -1.45; N 3.91 2.01 4.94; Ta 5.60 -0.92 3.44; Ta -1.99 0.54 6.34; Ta 0.54 2.00 6.34; N 6.43 0.54 2.20; Cu 0.11 4.22 -5.65; Ta -1.99 -2.38 6.35; Ta 3.07 0.54 6.35; Cu -3.70 2.06 -5.67; Cu 3.92 2.05 -5.65; Ta 0.54 -3.84 6.34; Ta 3.07 -2.38 6.34; Cu -4.94 -0.14 -5.65; Cu 5.17 -0.15 -5.65; Ta -4.52 -0.92 6.34; Cu -1.16 0.57 -7.73; Cu 1.38 0.57 -7.71; N -1.14 -0.92 7.76; Cu 0.11 -1.61 -7.73; N 1.38 0.54 7.76; N -1.14 2.00 7.75; N 6.45 0.54 4.93; Cu 0.12 2.76 -7.73; N 1.38 -2.38 7.75; Cu -2.41 -1.62 -7.73; Cu 2.64 -1.61 -7.73; Ta 5.60 -0.92 6.34; Cu -3.69 0.58 -7.70; Cu -2.43 2.77 -7.73; N -3.67 0.54 7.76; N 1.38 3.46 7.76; Cu 2.64 2.77 -7.72; Cu 3.90 0.57 -7.72; N 3.91 -0.92 7.76; N 3.91 2.00 7.75; Ta 0.54 -0.91 9.24; Ta -1.99 0.54 9.24; Ta 0.54 2.00 9.24; Ta -1.98 -2.37 9.24; Ta 3.06 0.54 9.24; Cu 0.12 1.27 -9.76; Cu 1.39 -0.88 -9.76; Cu -6.21 0.56 -7.72; Cu -1.15 -0.90 -9.83; Ta 0.54 -3.84 9.24; Ta 3.07 -2.37 9.24; Cu 6.43 0.57 -7.70; N 6.44 0.54 7.76; Cu -2.44 1.30 -9.76; Cu 2.62 1.30 -9.76; Cu 0.09 -3.09 -9.76; Ta -4.52 -0.91 9.24; Cu -1.14 3.49 -9.76; Cu -3.66 -0.88 -9.76; Cu 1.38 3.48 -9.82; N -1.15 -0.91 10.50; Cu 3.91 -0.90 -9.82; N 1.38 0.55 10.51; N -1.15 2.00 10.39; N 1.38 -2.37 10.39; Ta 5.59 -0.91 9.24; Cu -4.94 1.27 -9.76; Cu 5.18 1.27 -9.76; N 1.38 3.46 10.50; N -3.67 0.55 10.51; N 3.91 -0.91 10.50; N 3.91 2.01 10.39; Cu 0.14 -0.23 -11.87; Cu -1.15 2.00 -11.67; Cu 1.38 -2.37 -11.67; Cu -2.38 -0.14 -11.87; Cu 1.33 2.01 -11.87; Cu -1.20 -2.37 -11.87; Cu 2.68 -0.14 -11.87; N 6.44 0.55 10.51; Cu 3.91 2.01 -11.67; Cu -3.73 2.01 -11.87; Cu 0.15 4.24 -11.87; Cu -4.91 -0.23 -11.87; Cu 5.20 -0.23 -11.87"}, "run_times": ["relaxations with the learned potential PET-MAD, which propose the guest's sites, 3 runs (108 to 147 atoms): 140 to 341 s each on 16 vCPUs (AMD EPYC, Intel Xeon).", "r²SCAN relaxation, 12 runs (108 to 148 atoms): 95 to 1,272 s each on 8 vCPUs (AMD EPYC, Intel Xeon).", "r²SCAN single point, with a search for lower electronic states, in the DFT code, 7 runs (108 to 147 atoms): 36 to 77 s each on one H200.", "PBEsol stresses of the perfect crystal, for its lattice, in the DFT code (1 atoms): 4 s on 16 vCPUs (AMD EPYC).", "PBEsol single point, with a search for lower electronic states, in the DFT code, 7 runs (108 to 148 atoms): 22 to 58 s each on one H200.", "RPBE stresses of the perfect crystal, for its lattice, in the DFT code (1 atoms): 5 s on 16 vCPUs (AMD EPYC).", "RPBE single point, with a search for lower electronic states, in the DFT code, 6 runs (108 to 148 atoms): 23 to 107 s each on one H200.", "RPBE single point, with a search for lower electronic states, in the DFT code, 3 runs (108 to 148 atoms): 30 to 129 s each on one H100.", "r²SCAN relaxation, in which at least one calculation stopped for want of memory: 234 s on 8 vCPUs (AMD EPYC).", "r²SCAN relaxation, 5 runs (147 to 148 atoms): 17 to 29 s each on one H200.", "r²SCAN relaxation (148 atoms): 1,854 s on 16 vCPUs (Intel Xeon).", "r²SCAN relaxation (147 atoms): 39 s on one H100.", "r²SCAN single point, with a search for lower electronic states, in the DFT code, 3 runs (147 to 148 atoms): 122 to 205 s each on one H100.", "r²SCAN single point, with a search for lower electronic states, in the DFT code, 2 runs (147 to 148 atoms): 2,863 to 4,290 s each on 16 vCPUs (AMD EPYC, Intel Xeon).", "PBEsol single point, with a search for lower electronic states, in the DFT code (148 atoms): 577 s on 32 vCPUs (AMD EPYC).", "PBEsol single point, with a search for lower electronic states, in the DFT code (147 atoms): 51 s on one H100."]}